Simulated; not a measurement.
{"step": "AlH3(N(CH3)3)* → AlH3* + N(CH3)3*", "covered_by": "N(CH3)2*, 5 in the cell, or 3.7 a nm²", "face": "γ-TiAl(110)", "about": "Part of a network of reactions for the thermal atomic layer deposition of TiAl on itself. The slab was cut from the crystal at rev-vdW-DF2's lattice (a = 2.808, c = 4.064 Å), and is 8.4 Å thick, with its lowest 57% of atoms held and Al outermost. Its indices are those of the usual four-atom cell, whose a is √2 times that one. In rev-vdW-DF2 it had the lowest surface energy, by only 1 to 3%, of 8 endings of 5 low-index faces that aren't polar, each in its smallest cell, at chemical potentials midway between those of the film's equilibria with its two neighbouring solids. In rev-vdW-DF2's tests of this slab with Cl, CO and an adatom, a finer k-mesh than the energies' moved an energy of adsorption by up to 0.02 eV (1.3%), a wider cell (where the site was the same) by 0.02 eV (1.4%), and more held layers by 0.09 eV (6.0%), where the percentages are of those energies' mean size. The film is taken to be this form of the crystal, though it may grow in another, or be amorphous. The clean slab has no moment in rev-vdW-DF2, but r²SCAN+rVV10 has a magnetic state that is 5 meV an atom lower, which isn't used.", "method": "Plane-wave PAW DFT in our DFT code. rev-vdW-DF2 made the structures and vibrations, from starts that learned potentials proposed, and r²SCAN+rVV10, optB88-vdW and RPBE are single points on those structures. optB88-vdW is close kin to rev-vdW-DF2, so their agreement shows little. RPBE has no dispersion, so it binds large fragments too weakly, to the slab and to each other. A star marks what is adsorbed. Energies are electronic, with no zero-point energy unless they say so. PET-MAD ran with D3 dispersion. The slab is Al48Ti36, with its lowest 48 atoms held, in a cell of 1.37 nm² by 27.5 Å, with a dipole correction. Its k-mesh is 2×2 shifted for structures and 3×3 for energies, which are extrapolated from a Gaussian smearing of 0.2 eV. Each energy had a search for lower electronic states. rev-vdW-DF2's also tested for a magnet, and the other methods have spin only where it found one. In a bond or a structure the slab's atoms are marked (s) and the layer's (l), and z is from the slab's highest atom under the layer alone. Atoms count as bonded within 1.22 times the sum of their covalent radii plus 0.1 Å, and hollows of different stacking aren't told apart. Wavenumbers are with the slab held still, so by the reduced mass the stretch of a bond to one of its atoms is too low, by up to about half where that atom is much the lighter. The layer is held still too, so the stretch of a heavy atom's bond to one of its light atoms can be several times too low. The layer's copies are spectators, and whatever the equation names is added to them. Every structure has that same count, which stay whole on the slab but are arranged anew, and its energy is taken against the layer alone, as its own search arranged it, which needn't be the lowest way. What is added can squeeze the spectators into the rest of a small cell, which can cost more than on a wide face at this coverage. Only a metal atom that is added, bare or in a complex, may bond to spectators, and not if one of its ligands is their like. Any other bond to one counts as another species, and so as another step. Whether such a layer would form, or last at a process's temperature, isn't tested here. Each reactant and product is at its lowest found, in a cell of its own with the whole layer. But AlH3(N(CH3)3)* was sought by landing the free molecule, so a lower form may lie behind a barrier. A path may pass through such a form, and the values still count from the given one.", "the_layer_alone_in_rev-vdW-DF2": {"copies_by_their_bonds": {"N to 2 Al": 4, "N to 1 Al": 1}}, "search": "The learned potential PET-MAD began 18 scans and 40 guesses with the bonds half made, tried tops in 64 further arrangements of the spectators, and refined the lowest. Another search began from a low pose of AlH3(N(CH3)3)* that DFT had relaxed, and DFT also tried pulling that apart. DFT tried only the lowest few paths, and a lower one may exist. Moves between sites, of the spectators too, are taken to be faster than the step.", "known_errors": ["Against 15 barriers of small molecules on Ru, Rh, Ir and NiAl, derived from measurements (three are those of functionals that match molecular beams, one of them RPBE), the mean absolute error was 0.41 eV (46% of the mean size) in rev-vdW-DF2, 0.50 (55%) in r²SCAN+rVV10, 0.35 (39%) in optB88-vdW and 0.16 (18%) in RPBE. On average rev-vdW-DF2 put the 7 from the gas 0.56 eV (77%) too low, the 5 splittings on the surface 0.29 eV (31%) too low and the 3 recombinations 0.28 eV (22%) too high. In rev-vdW-DF2, 29 differences between them of over 0.2 eV (0.87 on average) were 58% off, and 86% had the right sign. So rev-vdW-DF2 missed our pass mark (0.2 eV and 25%, with differences under 50% off and 85% right in sign). RPBE met it. Trends between faces are barely tested. No measured case had a halogen, a precursor or a large ligand, or was on Mo or a silicide.", "In all 26 whole reactions that were checked against tabulated enthalpies (of metal halides, carbonyls and RuO₄), all four methods put the way from the gaseous precursor to the film too far uphill, by a mean 1.6 to 1.9 eV a molecule (47% to 57% of the mean size). Their spread doesn't show this error, and how it's shared among the steps is unknown.", "That check is of clean faces. Among spectators only two values were checked, water's binding among O on Ru and CO's barrier to burning among O on Rh (with 0.44 of a layer, against the measured 0.5), and the mean absolute error was 0.18 eV (20% of the mean size) in rev-vdW-DF2, 0.33 (37%) in r²SCAN+rVV10, 0.18 (21%) in optB88-vdW and 0.27 (30%) in RPBE. These are too few for a pass.", "A lower arrangement may exist. A fragment that is no step's reactant has seldom had such a start.", "Of 161 random states and tops on covered faces, a search twice as long from another seed found one lower by over 0.1 eV for 29 (18%), by 1.12 eV at most, and only a higher one for 25. It found one for 1 of the 2 that had none.", "In 14 random cases with no spin in the narrower cells, VASP's r²SCAN+rVV10 gave the saddles' heights over their two ends within 0.008 eV of this program's on average (1.0% of their mean size), and 0.04 eV at worst."], "outcome": "On the lowest proposed path DFT found no saddle, and its start relaxed straight to the products. The top is no stationary point: DFT relaxed it with its reacting coordinates held where PET-MAD's path was highest, and with springs on any other bond within the adsorbate that was about to part.", "top_above_the_reactants_eV": {"covered": {"r²SCAN+rVV10": 0.66, "optB88-vdW": 0.49, "RPBE": 0.24}, "clean": {"rev-vdW-DF2": 1.01, "r²SCAN+rVV10": 1.14, "optB88-vdW": 0.97, "RPBE": 0.82}}, "top_above_the_free_molecule_eV": {"covered": {"r²SCAN+rVV10": -0.94, "optB88-vdW": -0.81, "RPBE": 0.5, "signs": "differ, but only by RPBE's"}, "clean": {"rev-vdW-DF2": -0.89, "r²SCAN+rVV10": -1.02, "optB88-vdW": -0.85, "RPBE": -0.22}}, "entrance": "PET-MAD pressed the molecule through the layer onto the slab and lifted it off in several ways, and DFT relaxed only the highest point of the lowest one or two, with the height of its centre held and springs that keep its bonds from stretching far, which can raise it. A point whose layer then moved by over 0.8 Å is passed over, so the easiest way in may be lower. It lay 5.0 Å from the slab, and at -0.27 eV against the free molecule in rev-vdW-DF2. So no clear barrier over the gas was seen, but the potential may hide one further in.", "rates": {"about": "By transition-state theory, at kT/h over the highest in free energy of the top and the two sides, with no tunnelling, diffusion or count of equivalent paths. Where two fragments meet, a constant is per site, and is to be multiplied by both coverages. The adsorbate's atoms vibrate harmonically on a rigid slab, with imaginary modes and those under 50 cm⁻¹ raised to that, which understates the entropy of what is loosely bound. They leave out the layer's own vibrations and the entropy of its arrangements. The products apart have no energy here, so no rise to them is counted.", "°C": [200, 300, 400], "forward": {"rev-vdW-DF2_zero_point_change_to_the_top_eV": 0.04, "rev-vdW-DF2_prefactor_over_the_top_at_300_°C_per_s": "4.9e+12", "log10_rate_constant_per_s": {"rev-vdW-DF2": [6.4, 7.5, 8.2], "r²SCAN+rVV10": [5.3, 6.6, 7.5], "optB88-vdW": [7.0, 8.0, 8.7], "RPBE": [9.8, 10.3, 10.6], "range": [4.5, 3.7, 3.1], "range_without_RPBE": [1.7, 1.4, 1.2]}}, "from_the_gas": {"about": "Of an ideal gas that is trapped at every collision, and then either leaves or takes this step, on 15 sites a nm². It assumes a free way to where the path begins, which may be a ready hole in the layer, so the real chance may be orders of magnitude lower.", "collisions_per_site_and_s_at_10_Pa": [8600.0, 7800.0, 7200.0], "log10_chance_per_collision_if_the_way_in_is_free": {"rev-vdW-DF2": [0.0, -0.1, -0.6], "r²SCAN+rVV10": [0.0, 0.0, 0.0], "optB88-vdW": [0.0, 0.0, -0.3], "RPBE": [-11.6, -10.6, -9.8], "range": [11.6, 10.6, 9.8], "range_without_RPBE": [0.0, 0.1, 0.6]}}}, "in_rev-vdW-DF2": {"apart": {"AlH3(N(CH3)3)*": "Al to 2 Al and 2 Ti; H to 1 Al and 1 Ti; H to 1 Al; H to 1 Ti"}, "along_the_path": {"top": {"eV_against_the_top_on_the_structures_mesh": 0.0, "parting_Al1–N6_Å": 2.57, "bonded": "Al to 3 Al and 1 Ti; H to 1 Al (×2); H to 1 Al and 2 Ti; Al to a spectator's N"}, "after": {"eV_against_the_top_on_the_structures_mesh": -0.12, "parting_Al1–N6_Å": 3.57, "bonded": "Al to 4 Al and 1 Ti; H to 1 Al (×2); H to 1 Al and 2 Ti; Al to a spectator's N"}}, "at_the_top": {"bonds_to_the_slab_Å": {"Al1–Al(s)": [2.71, 2.86, 2.86], "Al1–Ti(s)": [2.88], "H15–Al(s)": [1.76], "H16–Al(s)": [1.79], "H17–Ti(s)": [1.88, 1.94], "H17–Al(s)": [2.01]}, "own_bonds_Å": {"C2–N6": 1.47, "N6–C7": 1.47, "N6–C11": 1.47, "Al1–H15": 1.73, "Al1–H16": 1.74, "Al1–H17": 1.9}, "bader_charge_e": -0.7, "bader_charges_e": {"Al1": 1.92, "C2": 0.32, "N6": -1.0, "C7": 0.31, "C11": 0.3}, "work_function_eV": {"the_layer_alone": 3.38, "with_it": 3.05}, "wavenumbers_cm-1": "55 65 89 95 149 159 193 254 268 285 309 370 408 429 444 466 588 639 807 999 1008 1031 1077 1080 1165 1182 1200 1219 1239 1246 1267 1305 1323 1386 1388 1425 1427 1430 1433 1450 1455 1457 2875 2878 2885 2972 2990 2992 3031 3046 3060", "to_the_nearest_spectators_Å": ["Al1–N(l) 1.94", "H14–H(l) 2.19", "H13–H(l) 2.35"], "structure_Å": "Al1 0.00 0.00 1.22; C2 1.03 0.25 4.39; H3 0.34 -0.55 4.67; H4 1.90 -0.19 3.88; H5 1.38 0.77 5.31; N6 0.36 1.18 3.47; C7 -0.87 1.72 4.06; H8 -1.39 2.34 3.31; H9 -1.54 0.90 4.35; H10 -0.65 2.34 4.95; C11 1.27 2.31 3.19; H12 1.40 2.95 4.08; H13 2.25 1.93 2.88; H14 0.86 2.92 2.36; H15 -1.30 1.13 1.38; H16 1.64 0.56 1.42; H17 0.31 0.96 -0.39; Ti(s) 0.12 -0.44 -1.63; Al(s) -2.04 1.05 -0.22; Al(s) 2.31 0.92 -0.20; Al(s) -1.82 -1.79 -0.05; Ti(s) 0.18 2.39 -1.70; N(l) -0.97 -1.51 1.94; H(l) -0.58 4.50 2.79; H(l) 4.09 2.42 1.51"}}, "notes": ["In RPBE the reactant lies above the free molecule at this structure, so barriers and rates from that state mean little there."], "doubts": ["Some of these results are doubtful; see the notes after them."], "notes_on_the_results": {"doubts": ["In rev-vdW-DF2 1 of 8 starts of AlH3(N(CH3)3)* didn't stay as they were. The lowest of those became AlH2(N(CH3)3)* + H*, 0.43 eV above the given state, which may be short-lived."]}, "run_times": ["a search for a fragment's layers with the learned potential PET-MAD (192 atoms): 5,707 s on 16 vCPUs (AMD EPYC).", "anneals by molecular dynamics, and relaxations with a learned potential, and not DFT (129 atoms): 104 s on one shared H100.", "relaxations with a learned potential, and not DFT (129 atoms): 1 s on one shared H100.", "rev-vdW-DF2 relaxation of a slab in our DFT code, 5 runs (129 atoms): 115 to 334 s each on 16 vCPUs (AMD EPYC, Intel Xeon).", "rev-vdW-DF2 single point on a slab in our DFT code, with a search for lower electronic states, 3 runs (129 to 146 atoms): 36 to 1,296 s each on 16 vCPUs (AMD EPYC, Intel Xeon).", "a search for a fragment's poses with the learned potential PET-MAD (101 atoms): 606 s on 16 vCPUs (AMD EPYC).", "a search for a step's saddles with the learned potential PET-MAD, 3 runs (101 to 146 atoms): 1,357 to 4,666 s each on 16 vCPUs (AMD EPYC, Intel Xeon).", "a search for a fragment's poses among spectators with the learned potential PET-MAD (146 atoms): 2,076 s on 16 vCPUs (AMD EPYC).", "rev-vdW-DF2 search for a saddle and its ends in our DFT code, with the learned potential PET-MAD choosing the steps, 3 runs (146 atoms): 779 to 1,182 s each on 16 vCPUs (AMD EPYC, Intel Xeon).", "r²SCAN+rVV10 single point on a slab in our DFT code, with a search for lower electronic states, 2 runs (129 to 146 atoms): 167 to 287 s each on 16 vCPUs (AMD EPYC).", "optB88-vdW single point on a slab in our DFT code, with a search for lower electronic states, 2 runs (129 to 146 atoms): 89 to 115 s each on 16 vCPUs (AMD EPYC).", "RPBE single point on a slab in our DFT code, with a search for lower electronic states, 2 runs (129 to 146 atoms): 57 to 187 s each on 16 vCPUs (AMD EPYC, Intel Xeon).", "rev-vdW-DF2 force constants of an adsorbate by finite differences in our DFT code, 3 runs (146 atoms): 711 to 1,251 s each on 16 vCPUs (AMD EPYC, Intel Xeon)."]}